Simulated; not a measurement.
{"title": "A matched pair for the selective deposition of HfO₂: HfI₄, with SiMe₃(NMe₂) as the inhibitor, on Cu(111) and on HfO₂", "precursor": "HfI₄ [hafnium tetraiodide]", "inhibitor": "SiMe₃(NMe₂) [(dimethylamino)trimethylsilane]", "co-reactant": "H₂O [water]", "series": ["Selective deposition: each precursor, after SiMe₃(NMe₂) [(dimethylamino)trimethylsilane], on two surfaces. The first is bare Cu(111), and the second is amorphous HfO₂ with 6.7 OH per nm²", "Selective deposition: HfI₄ [hafnium tetraiodide], after each inhibitor, on two surfaces. The first is bare Cu(111), and the second is amorphous HfO₂ with 6.7 OH per nm²"], "method": "Plane-wave PAW DFT, on periodic slabs. Learned potentials quenched any glass and proposed the poses and paths, and r²SCAN+rVV10 refined the lowest, so it gives the structures, bond lengths and charges. The other functionals' energies are single points on those structures, with hybrids only where the slab has a gap. A lower pose or path may exist, and only a few sorts of first reaction were searched. On a layer those were up to three sorts at what is left of the surface, and one attack on the inhibitor.", "known_errors": "Such calculations failed our test of whether they predict a measured selectivity. A kinetic rule, which we fixed beforehand, turned their energies into a call of growth on one surface, on the other, or with no selectivity. It was right for 22 of 50 published cases (44%), where always saying “no selectivity” is right for 25. Of the 25 selective cases it got 6 and had 3 backwards, and it called 9 of the other 25 selective. Where all the functionals agreed it was right for 19 of 38. On 24 further cases it got 11, as does that same guess. This tests the slabs, the energies and that rule together, and says nothing of any one energy's accuracy. The simpler comparisons of rates that are given here weren't tested themselves, and neither they nor the methods' agreement should be read as a forecast of whether or where a film grows. Each surface is one small, ideal patch, which is taken to stay as it is. A rate is that of the most reactive site that was found, however scarce, so a face with few such sites can seem as reactive as one with many. Steps, grain boundaries, dirt, later reactions, the precursor's decomposition in the gas and the growth of nuclei are left out, so a ratio of first steps' rates isn't a film's selectivity. This method's transition states missed our check against measurements: r²SCAN+rVV10 put 18 of 19, mostly of small molecules on silicon and metals, lower against the gas than experiments do, and was off by 0.38 eV on average (76% of their mean size, or 3.7 decades in a rate at 250 °C), and rev-vdW-DF2 by 0.30 eV (59%). A second check judged r²SCAN+rVV10's mean errors by pass marks that we fixed beforehand. Its measurements are mostly of small molecules, and its desorptions mostly of weakly bound ones, near 200 K. The 55 free-energy barriers to desorption from metals were 22% off, mostly too high, which passes, but is no better than guessing one value for all (rev-vdW-DF2 was 30% off, mostly too low, and misses). Without Au and Ag r²SCAN+rVV10's error is 32%, which would miss. The 31 on bare oxides and graphite were 18% off, which passes (rev-vdW-DF2 was 29% off, and misses). The 20 prefactors of desorption were 1.5 decades off, mostly too high, which only just passes, but is no better than guessing one value for all. The 16 free-energy barriers to a first reaction on metals were 26% off, mostly too low, which misses (rev-vdW-DF2 was 26% off, mostly too low, and misses). The 14 free-energy barriers to a layer's decomposition on metals were 51% off, mostly too high, which misses, and is no better than guessing one value for all (rev-vdW-DF2 was 50% off, and misses). The worst was four times too high, in a perfect layer that left its fragments no free site, and 3 more layers gave no value. The 10 chances that a precursor reacts at a collision were 4.2 decades off, too high in 8, which misses, and is no better than guessing one value for all (rev-vdW-DF2 was 4.0 decades off, too high in 8, and misses). About half of those references are our estimates from the dose that saturates a face, whereas the calculation is for its best site. The 12 chances that H₂ or CH₄ reacts at a collision with a metal were 1.6 decades off, too high in 12, which passes (rev-vdW-DF2 was 1.0 decades off, too high in 10, and passes). The 43 full layers' densities were 27% off, which misses. On metals the outcome was right for 42 of 43 molecules that react on heating, and 18 of 27 that leave whole, which misses. Another 5 of its slowest cases hadn't ended. No rate was checked for a precursor of Mo, Ru or Hf, on a native oxide, or for any precursor on a layer.", "definitions": "Energies are electronic ones, in eV, with no zero-point term. A binding energy, a top and a reaction energy count from the surface and the molecule apart, and are negative where they lie lower. A reaction's top is its highest saddle, or what stands in for one, and its products may lie higher still. Its barrier is that top above the whole molecule's bound state, as it's given. No barrier was searched between that state and the gas or a path's start, so the desorption barrier is taken as the binding's size. A reaction's values are those of the site where its path was followed, and its product may lie lower at another. A table of the fastest reaction's rates takes each method's own fastest at each temperature. But on a layer each reaction's way in from the gas was followed too, and gives the top where it's the harder step. A layer's loss counts from the intact layer, with any co-reactant apart. It's that of one of the better-held molecules, so a weaker one may go sooner, and the last ones later. A method that has no value for it is given r²SCAN+rVV10's in the fates. Those and the uptakes are a freshly dosed layer's, before any co-reactant. A star marks what is bound to the surface, and ·H a molecule or ligand that has taken up a hydrogen.", "rates": {"about": "Rates are by transition-state theory, from each named method's energies on r²SCAN+rVV10's structures, with a value for each temperature. The spread is the range of the methods' logarithms. rev-vdW-DF2 and optB88-vdW are close kin, so their agreement shows little. Gases are ideal, with their translation, rigid rotation, symmetry number and spin. Calculated vibrations are r²SCAN+rVV10's harmonic ones, of the whole molecule and of the surface's light atoms that it engages. A small imaginary one counts as real, and any under 50 cm⁻¹ is raised to that. Estimated vibrations come from a rule of ours, which turns a gas's rigid motions into soft vibrations and is fitted to calculated ones, so their prefactors are only typical ones. On 919 calculated states, most of them outside that fit, it misses the free energy's thermal part by 12% on average (about 13-fold in a rate at 280 °C), and by far more with bulky ligands, so it's shifted to match a like calculated state where there is one. Every site is taken to cover 0.2 nm², to match the calculated one, to ignore its neighbours and to trap each molecule that strikes it while it's empty. Desorption follows from that by detailed balance. “At once” marks a constant over kT/h, about 10¹³ s⁻¹, where this theory fails and no spread is given. A reaction's rate is how fast an unreacted site is converted for good, if that were its only reaction. A product can fall back until its by-product leaves, or until a further step uses it up, which is assumed to take a second. Only the time that a site spends unreacted is counted, unless a reaction's note says otherwise, so a rate can exceed that step's. A layer's group that leaves as a molecule counts as lost only once it's in the gas. An H atom that splits off an arriving molecule on a metal is assumed not to return. The rate includes the wait for a molecule, so it can't exceed the collisions, and methods that all reach that limit may still differ on the barrier. Tunnelling, other conformers and a weakly bound molecule's free gliding are left out, so the spread isn't the whole error. These are single steps on an ideal face, and not rates of growth.", "celsius": [150, 250, 350], "pressures_Pa": {"precursor": 10, "inhibitor": 100, "co-reactant": 100}}, "surfaces": {"Cu(111)": {"is": "bare Cu(111)", "work_function_eV": {"r²SCAN+rVV10": 4.93}}, "HfO₂": {"is": "amorphous HfO₂ with 6.7 OH per nm²", "note": "This is one patch of 1.2 nm² of one glass, whose sites differ from each other and from other patches'.", "slab's_band_edges_from_the_vacuum_eV": {"r²SCAN+rVV10": {"highest_filled": -5.69, "lowest_empty": -1.4}, "HSE06-D3(BJ)": {"highest_filled": -6.39, "lowest_empty": -1.07}}}}, "precursor_on_the_clean_surfaces": {"Cu(111)": {"cell": "0.88 nm², 64 atoms before the gas, 4×4 k-points and 510 eV", "whole_molecule": {"held_by": "7 bonds between its Hf and the face's Cu and 8 bonds between its I and the face's Cu", "shortest_distances_Å": {"its Hf to the face's Cu": 2.39, "its I to the face's Cu": 2.74}, "its_most_stretched_bond": "Hf–I, by 10%", "bader_charge_of_the_bound_molecule_e": -0.05, "binding_energy_eV": {"r²SCAN+rVV10": -2.83, "rev-vdW-DF2": -2.14, "optB88-vdW": -2.1, "spread": "0.73 eV (26%)"}, "vibrations": "calculated", "desorption": {"log10_prefactor_per_second_at_250_C": 17.4, "log10_rate_constant_per_second": {"r²SCAN+rVV10": [-15.0, -8.8, -4.6], "rev-vdW-DF2": [-6.8, -2.1, 1.0], "optB88-vdW": [-6.3, -1.8, 1.3], "spread": [8.7, 7.0, 5.9]}}}, "fastest_reaction_by_r²SCAN+rVV10_at_250_C": {"equation": "HfI₄ → HfI₃* + I*", "doubts": ["Some of these results are doubtful; see the notes after them."], "sort": "scission of its Hf–I bond", "lengths_at_its_top_Å": {"Hf–I, parting": 3.89}, "bader_charge_of_the_gas's_atoms_at_its_end_e": 0.03, "reaction_energy_eV": {"r²SCAN+rVV10": -2.74, "rev-vdW-DF2": -2.12, "optB88-vdW": -2.14, "spread": "0.62 eV (23%)"}, "vibrations": "calculated", "log10_prefactor_per_second_at_250_C": 12.3, "notes_on_the_results": {"doubts": ["By r²SCAN+rVV10 at 250 °C its product mostly falls back, so its rate rests on the assumed further step, and would be higher if that is quicker, as when its parts move apart on the metal or one of them desorbs."]}}}, "HfO₂": {"cell": "1.19 nm², 105 atoms before the gas, 1×1 k-points and 540 eV", "whole_molecule": {"held_by": "2 bonds between its Hf and the face's O, 1 bond between its I and the face's Hf and 1 hydrogen bond between its I and the face's H", "shortest_distances_Å": {"its Hf to the face's O": 2.12, "its I to the face's Hf": 3.34, "its I to the face's H": 2.65}, "its_most_stretched_bond": "Hf–I, by 9%", "bader_charge_of_the_bound_molecule_e": -0.06, "binding_energy_eV": {"r²SCAN+rVV10": -2.93, "rev-vdW-DF2": -2.4, "optB88-vdW": -2.66, "HSE06-D3(BJ)": -3.43, "ωB97M-V": -3.24, "spread": "1.03 eV (35%)"}, "vibrations": "calculated", "desorption": {"log10_prefactor_per_second_at_250_C": 18.2, "log10_rate_constant_per_second": {"r²SCAN+rVV10": [-15.3, -8.9, -4.6], "rev-vdW-DF2": [-9.0, -3.8, -0.3], "optB88-vdW": [-12.1, -6.3, -2.4], "HSE06-D3(BJ)": [-21.3, -13.7, -8.6], "ωB97M-V": [-19.0, -11.9, -7.1], "spread": [12.3, 9.9, 8.3]}}}, "fastest_reaction_by_r²SCAN+rVV10_at_250_C": {"equation": "O–H* + HfI₄ → O–HfI₃* + HI", "sort": "exchange of its I with the face's O–H", "lengths_at_its_top_Å": {"O–H, parting": 1.58, "H–I, forming": 1.71, "Hf–O, forming": 1.9}, "reaction_energy_with_the_by_product_in_the_gas_eV": {"r²SCAN+rVV10": -1.89, "rev-vdW-DF2": -1.6, "optB88-vdW": -1.78, "HSE06-D3(BJ)": -2.25, "ωB97M-V": -2.11, "spread": "0.65 eV (34%)"}, "desorption_barrier_of_the_by_product_eV": {"r²SCAN+rVV10": 0.52, "rev-vdW-DF2": 0.42, "optB88-vdW": 0.55, "HSE06-D3(BJ)": 0.69, "ωB97M-V": 0.59, "spread": "0.27 eV (52%)"}, "vibrations": "calculated and estimated", "log10_prefactor_per_second_at_250_C": 12.4}, "other_reactions": [{"equation": "HfI₄ → HfI₃* + I*", "r²SCAN+rVV10": {"reaction_energy_eV": -2.54}, "notes_on_the_results": {"doubts": ["At 250 °C its product mostly falls back."]}}]}}, "inhibitor_on_the_clean_surfaces": {"Cu(111)": {"cell": "0.88 nm², 64 atoms before the gas, 4×4 k-points and 510 eV", "whole_molecule": {"held_by": "no bond or hydrogen bond, going by distances", "shortest_distances_Å": {"its N to the face's Cu": 2.36}, "its_most_stretched_bond": "Si–N, by 4%", "bader_charge_of_the_bound_molecule_e": 0.0, "binding_energy_eV": {"r²SCAN+rVV10": -0.93, "rev-vdW-DF2": -0.66, "optB88-vdW": -0.81, "spread": "0.27 eV (29%)"}, "vibrations": "calculated", "desorption": {"log10_prefactor_per_second_at_250_C": 18.0, "log10_rate_constant_per_second": {"r²SCAN+rVV10": [7.8, 9.7, 11.0], "rev-vdW-DF2": [11.0, 12.4, "at once"], "optB88-vdW": [9.2, 10.9, 12.0], "spread": [3.2, 2.7, null]}}}, "fastest_reaction_by_r²SCAN+rVV10_at_250_C": {"equation": "SiMe₃(NMe₂) → C₅H₁₄NSi* + H*, by C–H scission", "doubts": ["Some of these results are doubtful; see the notes after them."], "sort": "scission of one of its C–H bonds", "lengths_at_its_top_Å": {"C–H, parting": 2.1}, "bader_charge_of_the_gas's_atoms_at_its_end_e": -0.26, "reaction_energy_eV": {"r²SCAN+rVV10": -0.37, "rev-vdW-DF2": -0.09, "optB88-vdW": -0.17, "spread": "0.28 eV (76%)"}, "vibrations": "calculated", "log10_prefactor_per_second_at_250_C": 13.2, "notes_on_the_results": {"doubts": ["By r²SCAN+rVV10 at 250 °C its H could return within a second, so its rate holds only if that H is carried off."]}}, "other_reactions": [{"equation": "SiMe₃(NMe₂) → SiMe₃* + NMe₂*", "r²SCAN+rVV10": {"reaction_energy_eV": -0.45}}]}, "HfO₂": {"cell": "1.19 nm², 105 atoms before the gas, 1×1 k-points and 540 eV", "whole_molecule": {"held_by": "1 bond between its N and the face's Hf", "shortest_distances_Å": {"its N to the face's Hf": 2.73}, "its_most_stretched_bond": "Si–N, by 4%", "bader_charge_of_the_bound_molecule_e": 0.02, "binding_energy_eV": {"r²SCAN+rVV10": -1.17, "rev-vdW-DF2": -0.89, "optB88-vdW": -1.18, "HSE06-D3(BJ)": -1.27, "ωB97M-V": -1.31, "spread": "0.42 eV (36%)"}, "vibrations": "calculated", "desorption": {"log10_prefactor_per_second_at_250_C": 19.3, "log10_rate_constant_per_second": {"r²SCAN+rVV10": [6.9, 9.3, 10.9], "rev-vdW-DF2": [10.4, 12.1, "at once"], "optB88-vdW": [6.9, 9.3, 10.9], "HSE06-D3(BJ)": [5.8, 8.4, 10.1], "ωB97M-V": [5.3, 8.0, 9.8], "spread": [5.1, 4.1, null]}}}, "fastest_reaction_by_r²SCAN+rVV10_at_250_C": {"equation": "O–H* + SiMe₃(NMe₂) → O–SiMe₃* + HNMe₂", "sort": "exchange of its NMe₂ with the face's O–H", "lengths_at_its_top_Å": {"O–H, parting": 1.67, "H–N, forming": 1.04, "Si–O, forming": 1.85}, "reaction_energy_with_the_by_product_in_the_gas_eV": {"r²SCAN+rVV10": -0.96, "rev-vdW-DF2": -0.85, "optB88-vdW": -0.94, "HSE06-D3(BJ)": -1.02, "ωB97M-V": -0.95, "spread": "0.17 eV (18%)"}, "desorption_barrier_of_the_by_product_eV": {"r²SCAN+rVV10": 0.95, "rev-vdW-DF2": 0.84, "optB88-vdW": 1.01, "HSE06-D3(BJ)": 0.97, "ωB97M-V": 0.93, "spread": "0.17 eV (18%)"}, "vibrations": "calculated", "log10_prefactor_per_second_at_250_C": 11.8}, "other_reactions": [{"equation": "SiMe₃(NMe₂) → SiMe₃* + NMe₂*, with further changes of bonds", "doubts": ["Some of these results are doubtful; see the notes after them."], "r²SCAN+rVV10": {"reaction_energy_eV": -1.41}, "notes_on_the_results": {"doubts": ["Bonds other than its own changed too, and the energies include that.", "Its reaction energy is that of a lower form of the product, to which no way was calculated."]}}]}}, "inhibitor_layers": {"Cu(111)": {"form": "a layer of SiC₅H₁₄N from SiMe₃(NMe₂), held by C–Cu bonds (SiMe₃(NMe₂) → SiC₅H₁₄N* + ½ H₂)", "height_Å": 6.2, "bonds_to_the_face": {"C–Cu": {"for_each_molecule": 1.5, "mean_Å": 2.17}, "N–Cu": {"for_each_molecule": 0.2, "mean_Å": 2.19}}, "share_of_the_face_hidden_from_above": 0.98, "widest_opening_from_above_Å": 0.5, "widest_opening_with_one_missing_Å": 5.2, "energy_of_adding_the_first_eV": {"r²SCAN+rVV10": -0.1, "rev-vdW-DF2": 0.21, "optB88-vdW": 0.15, "spread": "0.31 eV (310%)"}, "notes_on_the_results": {"doubts": ["By r²SCAN+rVV10 this form wouldn't be taken up in 100 s at 100 Pa and then stay for a second, between 100 and 300 °C, so the layer may not form.", "At 200 °C, with the inhibitor at 100 Pa and what it gives off at 0.1 Pa, this layer's free energy is about 2.2 eV a cell above that of the clean face, by r²SCAN+rVV10 and a lone molecule's thermal terms. So it would fill only with more of the inhibitor, or less of that gas."]}}, "HfO₂": {"height_Å": 3.5, "bonds_to_the_face": {"Si–O": {"for_each_molecule": 1.0, "mean_Å": 1.66}}, "share_of_the_face_hidden_from_above": 0.76, "widest_opening_from_above_Å": 3.5, "widest_opening_with_one_missing_Å": 5.1, "face's_protons_left_in_the_cell": {"O–H": 5}, "energy_of_adding_the_first_eV": {"r²SCAN+rVV10": -1.02, "rev-vdW-DF2": -0.89, "optB88-vdW": -1.01, "HSE06-D3(BJ)": -1.08, "ωB97M-V": -1.03, "spread": "0.19 eV (19%)"}, "loss_by_heat": {"equation": "C₃H₉OSi* + H* → C₃H₁₀OSi", "note": "In r²SCAN+rVV10 its top is crossed far faster than this, and the rate is set by the escape of what leaves.", "reaction_energy_with_the_by_product_adsorbed_eV": {"r²SCAN+rVV10": 0.79, "rev-vdW-DF2": 0.72, "optB88-vdW": 0.72, "HSE06-D3(BJ)": 0.78, "ωB97M-V": 0.82, "spread": "0.10 eV (13%)"}, "reaction_energy_with_the_by_product_in_the_gas_eV": {"r²SCAN+rVV10": 2.28, "rev-vdW-DF2": 2.02, "optB88-vdW": 2.25, "HSE06-D3(BJ)": 2.31, "ωB97M-V": 2.36, "spread": "0.34 eV (15%)"}, "vibrations": "calculated", "log10_rate_per_molecule_per_second": {"r²SCAN+rVV10": [-7.8, -2.8, 0.5], "rev-vdW-DF2": [-4.7, -0.3, 2.6], "optB88-vdW": [-7.4, 0.8], "HSE06-D3(BJ)": [-8.2, -3.1, 0.3], "ωB97M-V": [-8.7, -3.6, -0.1]}}, "loss_by_H₂O": {"equation": "C₃H₉OSi* + H₂O → C₃H₁₀OSi + OH*", "reaction_energy_with_the_by_product_in_the_gas_eV": {"r²SCAN+rVV10": 0.47, "rev-vdW-DF2": 0.45, "optB88-vdW": 0.6, "HSE06-D3(BJ)": 0.62, "ωB97M-V": 0.55, "spread": "0.17 eV (36%)"}, "vibrations": "calculated", "log10_rate_per_molecule_per_second": {"r²SCAN+rVV10": [0.6, 1.0, 1.1], "rev-vdW-DF2": [0.1, 0.3, 0.5], "optB88-vdW": [0.1, 0.5, 0.7], "HSE06-D3(BJ)": [-0.7, -0.3, 0.0], "ωB97M-V": [-0.4, 0.3, 0.5], "spread": [1.3, 1.3, 1.1]}}}}, "precursor_on_a_full_layer": {"Cu(111)": "It wasn't calculated, since this layer isn't shown to stay at any of these temperatures, by any of the methods.", "HfO₂": {"note": "These take the layer as given, though r²SCAN+rVV10 doesn't show it to stay at 350 °C.", "cell": "1.19 nm², with 141 atoms in the slab and its layer, 1×1 k-points and a cutoff of 540 eV", "not_searched": ["The clean face's reaction HfI₄ → HfI₃* + I* wasn't searched here."], "whole_molecule": {"held_by": "bonding of its Hf to the face's O and hydrogen bonding of its I to the face's H", "shortest_distances_Å": {"its I to the face's H": 2.47, "its Hf to the face's O": 2.1}, "height_of_its_Hf_above_the_undisturbed_layer's_highest_heavy_atom_Å": -1.9, "bader_charge_of_the_bound_molecule_e": 0.04, "binding_energy_eV": {"r²SCAN+rVV10": -0.94, "rev-vdW-DF2": -0.54, "optB88-vdW": -0.92, "HSE06-D3(BJ)": -1.57, "ωB97M-V": -1.46, "spread": "1.03 eV (110%)"}, "vibrations": "estimated", "desorption": {"log10_prefactor_per_second_at_250_C": 18.6, "log10_rate_constant_per_second": {"r²SCAN+rVV10": [6.9, 9.1, 10.6], "rev-vdW-DF2": [11.6, 13.0, "at once"], "optB88-vdW": [7.2, 9.4, 10.8], "HSE06-D3(BJ)": [-0.6, 3.1, 5.6], "ωB97M-V": [0.7, 4.1, 6.4], "spread": [12.2, 9.9, null]}}}, "fastest_reaction_by_r²SCAN+rVV10_at_250_C": {"equation": "O–H* + HfI₄ → O–HfI₃* + HI", "sort": "exchange of its I with the face's O–H", "lengths_at_its_top_Å": {"O–H, parting": 1.34, "H–I, forming": 1.87, "Hf–O, forming": 1.91}, "reaction_energy_with_the_by_product_in_the_gas_eV": {"r²SCAN+rVV10": -0.54, "rev-vdW-DF2": -0.24, "optB88-vdW": -0.56, "HSE06-D3(BJ)": -1.06, "ωB97M-V": -1.08, "spread": "0.84 eV (156%)"}, "desorption_barrier_of_the_by_product_eV": {"r²SCAN+rVV10": 0.33, "rev-vdW-DF2": 0.34, "optB88-vdW": 0.42, "HSE06-D3(BJ)": 0.44, "ωB97M-V": 0.31, "spread": "0.13 eV (39%)"}, "vibrations": "calculated and estimated", "log10_prefactor_per_second_at_250_C": 13.1}, "other_reactions": [{"equation": "O–[C₃H₉Si]* + HfI₄ → O–HfI₃* + [C₃H₉Si]I, where the inhibitor's group is in square brackets", "r²SCAN+rVV10": {"reaction_energy_with_the_by_product_in_the_gas_eV": -1.26}}]}}, "precursor_on_a_layer_with_one_molecule_missing": {"Cu(111)": "It wasn't calculated, since this layer isn't shown to stay at any of these temperatures, by any of the methods.", "HfO₂": {"note": "These take the layer as given, though r²SCAN+rVV10 doesn't show it to stay at 350 °C.", "cell": "1.19 nm², with 129 atoms in the slab and its layer, 1×1 k-points and a cutoff of 540 eV", "doubts": ["Some of these results are doubtful; see the notes after them."], "not_searched": ["The clean face's reaction HfI₄ → HfI₃* + I* wasn't searched here."], "whole_molecule": {"held_by": "bonding of its Hf to the face's O and bonding of its I to the face's Hf", "shortest_distances_Å": {"its I to the face's Hf": 3.11, "its Hf to the face's O": 2.13}, "height_of_its_Hf_above_the_undisturbed_layer's_highest_heavy_atom_Å": -2.0, "bader_charge_of_the_bound_molecule_e": 0.03, "binding_energy_eV": {"r²SCAN+rVV10": -1.38, "rev-vdW-DF2": -0.95, "optB88-vdW": -1.26, "HSE06-D3(BJ)": -1.97, "ωB97M-V": -1.86, "spread": "1.02 eV (74%)"}, "vibrations": "estimated", "desorption": {"log10_prefactor_per_second_at_250_C": 18.5, "log10_rate_constant_per_second": {"r²SCAN+rVV10": [1.5, 4.8, 7.0], "rev-vdW-DF2": [6.6, 8.9, 10.5], "optB88-vdW": [3.0, 6.0, 8.0], "HSE06-D3(BJ)": [-5.5, -0.9, 2.2], "ωB97M-V": [-4.1, 0.2, 3.2], "spread": [12.1, 9.8, 8.3]}}}, "other_reactions": [{"equation": "O–[C₃H₉Si]* + HfI₄ → O–HfI₃* + [C₃H₉Si]I, where the inhibitor's group is in square brackets", "doubts": ["Some of these results are doubtful; see the notes after them."], "r²SCAN+rVV10": {"reaction_energy_with_the_by_product_in_the_gas_eV": -0.62}, "notes_on_the_results": {"doubts": ["Other bonds changed too, or an inhibitor was pushed up, and the energies include that."]}}], "notes_on_the_results": {"doubts": ["The whole precursor binds more strongly once it has entered between the inhibitors, which is listed as a reaction.", "Other bonds changed too, or an inhibitor was pushed up, and the energies include that."]}}}, "comparison": {"about": "These are calculated steps on ideal slabs, and no forecast of whether or where a film grows, even where the methods agree. A rule that we built on such steps called 22 of 50 published cases of selective deposition rightly (44%), where always saying “no selectivity” gets 25. What follows comes from the same states as the rates above. The precursor's uptake is how often an empty site gains it for at least a second. Where the bound molecule stays that long, every collision is assumed to count, less any that a calculated saddle before that state turns back. Otherwise it's the collisions times the chance of its likeliest reaction that leaves its central atom there. It has a range where a product can fall back or carry that atom off, or where the whole molecule, if it ignored its neighbours, would fill most sites but leaves within a second, as the further step that uses that state up takes a second or no time. Where r²SCAN+rVV10 has a by-product leave within that second, its calculated exit is the further step, and gives no range. By our own criterion the inhibitor stays where a lone molecule takes the layer's form within 100 s at 100 Pa, and then can't return to the gas within a second. A form that loses an H to a metal, or an acidic one to a bare metallic nitride's N or a metal's adsorbed O (whose hop to the metal is assumed), stays instead unless it's over 0.2 eV uphill in free energy, with that H adsorbed or gone as H₂ at 0.1 Pa, and always where we lack the H's energy. The layer is then taken to be complete, unless heat removes one of its molecules, or takes one over the top of a scission on a metal (other than a β hydrogen's), within a second, which may only thin it, and the precursor then has no rate. Nor has it where a form that wouldn't last crosses such a top, or loses one of two fragments other than H, sooner than it returns to the gas. Otherwise, where no form stays the surface is taken to be clean, though a few molecules may still break there, and where only another form does, whose layer wasn't calculated, the precursor has no rate. A layer is full by our own cut-off on what a further molecule gains, and a missing molecule's site is as it was before the inhibitor came. Further bonds, cross-links and reactions of a molecule's leftover ligands are left out, and only a few sorts of loss were searched. A form that has given off a by-product is assumed not to return, though on a hydroxylated oxide it might, by taking a neighbouring OH's proton.", "the_inhibitor's_fate": {"Cu(111)": {"r²SCAN+rVV10": ["doesn't stay", "doesn't stay", "doesn't stay"], "rev-vdW-DF2": ["doesn't stay", "doesn't stay", "doesn't stay"], "optB88-vdW": ["doesn't stay", "doesn't stay", "doesn't stay"]}, "HfO₂": {"r²SCAN+rVV10": ["stays", "stays", "thins or decomposes"], "rev-vdW-DF2": ["stays", "stays", "thins or decomposes"], "optB88-vdW": ["stays", "stays", "thins or decomposes"], "HSE06-D3(BJ)": ["stays", "stays", "thins or decomposes"], "ωB97M-V": ["stays", "stays", "stays"]}}, "log10_of_the_precursor's_uptake_on_Cu(111)_over_that_on_HfO₂": {"without the inhibitor": {"r²SCAN+rVV10": [0.0, 0.0, 0.0], "rev-vdW-DF2": [0.0, 0.0, -0.9], "optB88-vdW": [0.0, 0.0, -0.8], "spread": [0.0, 0.0, 0.9]}}, "at_250_C": {"the inhibitor": "By r²SCAN+rVV10, on Cu(111) the inhibitor doesn't stay, and on HfO₂ it stays. On HfO₂ heat removes a better-held molecule of the layer in about 10^3 s (C₃H₉OSi* + H* → C₃H₁₀OSi, +2.3 eV). What that leaves can differ from the calculated gap. On HfO₂ H₂O removes a better-held molecule of the layer in about 10^-1 s (C₃H₉OSi* + H₂O → C₃H₁₀OSi + OH*, +0.5 eV). What that leaves can differ from the calculated gap. On HfO₂ one more molecule would still lower the free energy, by about 0.8 eV, so a real layer is probably denser, and may block better. The film's own surface is like HfO₂, so in this model further doses of the inhibitor would fare on the film as they do there.", "without the inhibitor": "By r²SCAN+rVV10, on Cu(111) the precursor binds by 2.8 eV and stays, and is assumed to be taken up at every collision, which is an upper limit, as any barrier on its way in is left out. On HfO₂ the precursor binds by 2.9 eV and stays, and is assumed to be taken up at every collision, which is an upper limit, as any barrier on its way in is left out. Its calculated uptake is within tenfold on the two by all 3 methods. It's over 1 s⁻¹ on both by all 3 methods."}}, "run_times": {"about": "Measured hours of all the calculations that this pair draws on, most of which other records share. A card is a GPU.", "programs": ["dft", "dft", "PET-MAD-S 1.6.0", "simple-dftd3 1.7"], "r²SCAN+rVV10": {"core_hours": 735.36, "card_hours": 0.07}, "rev-vdW-DF2": {"core_hours": 62.85}, "optB88-vdW": {"core_hours": 68.9}, "HSE06-D3(BJ)": {"core_hours": 27.55, "card_hours": 0.36}, "ωB97M-V": {"core_hours": 144.87, "card_hours": 0.79}, "searches, and other runs": {"core_hours": 444.13, "card_hours": 0.21}}}